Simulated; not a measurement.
{"formula": "Ni2PdPtTe6", "space_group": "R3", "property": "relaxed structure and formation energy", "method": {"name": "r²SCAN", "program": "our DFT code", "known_error": "On magnetic metals in our tests, it missed measured formation enthalpies by 0.08 eV per atom and volumes by 2% on average. Its competing phases and elements may have used any of our builds. Put on one zero, their energies agreed within 0.13 meV per atom in nine of ten, but about one magnetic run in fifty ended in another state."}, "notes": ["A learned potential took the relaxation's first steps, and DFT finished it. No distortion of lower symmetry was looked for, except any that an order of spins or orbitals brings, so the crystal may be unstable against one.", "The values with spin–orbit coupling rest on a further run, with no atom moved and the spins started along c. All the others leave it out. In our tests on six compounds, our DFT code and VASP differed by 0.01 eV per atom on average in the coupling's effect on the formation energy.", "The hull is built from a list of measured and predicted phases of these elements, in the same method. Most of those were relaxed by a learned potential and then loosely by DFT, which in a few left the potential's cell as it was.", "In our tests the cohesive energies of 22 transition metals missed by 0.4 eV per atom on average, and a compound carries its elements' errors in proportion.", "The states at the Fermi level are averaged over about 0.1 eV.", "A label such as Ni1 counts that element's sites, in the structure's order.", "Our list of phases has no other structure of this formula, so none was compared."], "values": {"formation_energy_eV_per_atom": -0.232, "energy_above_hull_meV_per_atom": 84, "cohesive_energy_eV_per_atom": 3.5, "band_gap_eV": 0.0, "states_at_fermi_level_per_eV_per_atom": 0.43, "unenhanced_sommerfeld_coefficient_mJ_per_K2_per_mol_of_atoms": 1.01, "density_g_per_cm3": 8.44, "volume_Å3_per_atom": 23.31, "magnetic_order": "ferrimagnetic", "kind_of_order_is_decided_in_this_method": false, "net_moment_μB_per_formula_unit": 0.02, "formation_energy_with_spin_orbit_eV_per_atom": -0.222, "band_gap_with_spin_orbit_eV": 0.0, "states_at_fermi_level_with_spin_orbit_per_eV_per_atom": 0.46, "dimensions_of_bonding": 3, "is_polar": true, "nearest_neighbours_Å": {"Ni–Te": 2.59, "Pt–Te": 2.69, "Pd–Te": 2.7}, "neighbours": {"Ni1": "6 Te (3 at 2.59 and 3 at 2.66 Å) [NiTe₆ octahedron, angles 84 to 99°]", "Ni2": "6 Te (3 at 2.60 and 3 at 2.67 Å) [NiTe₆ octahedron, angles 83 to 99°]", "Pd": "6 Te (3 at 2.70 and 3 at 2.75 Å) [PdTe₆ octahedron, angles 81 to 104°]", "Pt": "6 Te (3 at 2.69 and 3 at 2.71 Å) [PtTe₆ octahedron, angles 82 to 103°]", "Te1": "2 Ni at 2.60 and 2.66 Å, 1 Pt at 2.69 Å and 1 Pd at 2.75 Å", "Te2": "2 Ni at 2.59 and 2.67 Å, 1 Pd at 2.70 Å and 1 Pt at 2.71 Å"}, "shortest_distances_of_other_pairs_Å": {"Ni–Pt": 3.49, "Ni–Pd": 3.51}, "lowest_mixture_of_other_formulas": [{"formula": "Ni2PdTe4", "space_group": "Fd-3m", "share_of_atoms": 0.7, "formation_energy_eV_per_atom": -0.268, "structure_is_from": "Alexandria"}, {"formula": "PtTe2", "space_group": "P-3m1", "share_of_atoms": 0.3, "formation_energy_eV_per_atom": -0.429, "structure_is_from": "the Materials Project"}], "energy_above_that_mixture_meV_per_atom": 84}, "structure": {"cell": {"a": 6.76, "c": 17.674}, "sites": [["Ni", "3a", 0, 0, 0], ["Ni", "3a", 0, 0, 0.499], ["Pd", "3a", 0, 0, 0.1987], ["Pt", "3a", 0, 0, 0.6965], ["Te", "9b", 0.0148, 0.3114, 0.0956], ["Te", "9b", 0.019, 0.7068, 0.5958]], "relaxed_in": "r²SCAN", "before_relaxation": {"source": "a calculated one from the Alexandria database", "space_group": "R3", "cell": {"a": 6.817, "c": 17.598}, "sites": [["Ni", "3a", 0, 0, 0], ["Ni", "3a", 0, 0, 0.4987], ["Pd", "3a", 0, 0, 0.2011], ["Pt", "3a", 0, 0, 0.6985], ["Te", "9b", 0.0154, 0.3112, 0.0969], ["Te", "9b", 0.02, 0.7074, 0.5967]]}}, "notes_on_the_results": {"notes": ["Through its 6 Te, Ni1 shares a face with 1 Pd, edges with 3 Pt, and corners with 6 Ni (Ni–Te–Ni 136 to 137°) and 3 Pd. Through its 6 Te, Ni2 shares a face with 1 Pt, edges with 3 Pd, and corners with 6 Ni (Ni–Te–Ni 136 to 137°) and 3 Pt. Through its 6 Te, Pd shares a face with 1 Ni, edges with 3 Ni, and corners with 3 Ni and 6 Pt. Through its 6 Te, Pt shares a face with 1 Ni, edges with 3 Ni, and corners with 3 Ni and 6 Pd.", "The formation energy is relative to ferromagnetic fcc Ni, fcc Pd (ferromagnetic in r²SCAN, unlike the real metal; the moments lower that metal by about 10 meV per Pd atom), fcc Pt and trigonal Te.", "The magnetic order is undecided, since the lowest states are too close to rank with confidence. Its opposed Ni moments are equal, as in an antiferromagnet, and it counts as ferrimagnetic only because no symmetry relates their sites. Only some starts reach its moments, and DFT often gives such a metal moments that the real one lacks, so this one's may not be real."]}, "run_times": {"relaxation_and_ground_state": ["The learned potential PET-OMat, first guess at the structure, which DFT may not use (10 atoms): 8 s on 4 vCPUs (AMD EPYC).", "Our DFT code, r²SCAN single point, 9 runs (10 atoms): from 9 s (162 k-points, light settings) to 25 s (4×4×4 k-mesh, spin-polarised, light settings) on 4 vCPUs (AMD EPYC), summing to 2.6 min.", "Our DFT code, r²SCAN single point, 7 runs: from 9 s (10 atoms, 432 k-points) to 3.4 min (20 atoms, 100 k-points, spin-polarised, light settings) on 16 vCPUs, summing to 8.2 min.", "Our DFT code, r²SCAN relaxation, 2 runs (10 atoms): 11 s (6×6×6 k-mesh, 6 steps) and 66 s (196 k-points, spin-polarised, 5 steps) on 16 vCPUs.", "Our DFT code, r²SCAN single point, 2 runs (10 atoms, 162 k-points, spin-polarised, light settings): 3.5 to 3.6 min each on 4 vCPUs (AMD EPYC).", "Our DFT code, r²SCAN single point, 2 runs (20 atoms, 81 k-points, spin-polarised, light settings): 98 s to 1.7 min each on 16 vCPUs (Intel Xeon).", "Our DFT code, r²SCAN single point with band energies (10 atoms, 432 k-points, bands at 172 k-points, spin-polarised): 37 s on 16 vCPUs (AMD EPYC).", "Our DFT code, r²SCAN single point with density of states (10 atoms, 98 k-points, 784-point k-mesh for the density of states, spin-polarised): 32 s on 16 vCPUs (Intel Xeon).", "Our DFT code, r²SCAN+SOC single point with density of states (10 atoms, 98 k-points, 784-point k-mesh for the density of states): 63 s on 16 vCPUs (AMD EPYC).", "Together these used 4.7 vCPU-hours."]}}